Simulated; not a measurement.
{"formula": "Sr2VO(AsO4)2", "space_group": "Cc", "property": "relaxed structure and formation energy", "method": {"name": "r²SCAN+U (U = 1 eV on V)", "program": "dft", "known_error": "On oxides and halides with a U in our tests, it missed measured formation enthalpies by 0.03 eV per atom and volumes by 1% on average. Its competing phases and elements may have used any of our builds. Put on one zero, their energies agreed within 0.13 meV per atom in nine of ten, but about one magnetic run in fifty ended in another state."}, "notes": ["A learned potential took the relaxation's first steps, and DFT finished it. No distortion of lower symmetry was looked for, except any that an order of spins or orbitals brings, so the crystal may be unstable against one.", "The hull is built from a list of measured and predicted phases of these elements, in the same method. Most of those were relaxed by a learned potential and then loosely by DFT, which in a few left the potential's cell as it was.", "The energies of the metals with a U, and of O₂, F₂ and Cl₂, each have a shift that is fitted to measured formation enthalpies.", "A label such as Sr1 counts that element's sites, in the structure's order.", "The formation energy is relative to fcc Sr (ferromagnetic in r²SCAN, unlike the real metal; the moments lower that metal by about 8 meV per Sr atom), V's fitted energy, black As (not its usual form) and O₂'s fitted energy.", "Our list of phases has no other structure of this formula, so none was compared.", "The relaxed crystal is itself among the listed phases, one from the Materials Project.", "In our tests on six oxides and oxyhalides of Ti or V with one d electron, the gap in r²SCAN with a U was 0.1 to 0.7 eV too narrow in three, but about 0.8 too wide in the three whose measured gaps are only 0.1 to 0.2 eV.", "r²SCAN+U can choose the wrong magnetic order, or give one to a crystal that really has none.", "A U can give moments to a compound with one d electron that really has none, as it does the metal SrVO₃, and VO₂, whose ions really pair."], "caution": "Some of these results are doubtful; see the notes after them.", "structure": {"cell": {"a": 7.52, "b": 16.302, "c": 6.883, "beta": 120.27}, "sites": [["Sr", "4a", 0, 0.0447, 0], ["Sr", "4a", 0.0018, 0.3756, 0.4964], ["V", "4a", 0.2239, 0.2447, 0.2221], ["As", "4a", 0.0022, 0.4224, 0], ["As", "4a", 0.002, 0.1623, 0.5014], ["O", "4a", 0.1134, 0.1023, 0.7305], ["O", "4a", 0.1415, 0.3606, 0.2302], ["O", "4a", 0.172, 0.2258, 0.48], ["O", "4a", 0.1715, 0.4812, 0.9773], ["O", "4a", 0.3292, 0.0219, 0.5242], ["O", "4a", 0.3383, 0.2702, 0.0203], ["O", "4a", 0.37, 0.1386, 0.2675], ["O", "4a", 0.3865, 0.3983, 0.774], ["O", "4a", 0.5036, 0.2871, 0.5095]], "relaxed_in": "r²SCAN+U (U = 1 eV on V)", "before_relaxation": {"source": "a calculated one from the Materials Project", "space_group": "Cc", "cell": {"a": 7.621, "b": 16.549, "c": 7.011, "beta": 120.46}, "sites": [["Sr", "4a", 0, 0.0443, 0], ["Sr", "4a", 0.0021, 0.376, 0.5012], ["V", "4a", 0.2246, 0.2457, 0.2262], ["As", "4a", 0.0003, 0.4226, 0.0004], ["As", "4a", 0.0006, 0.162, 0.5013], ["O", "4a", 0.1158, 0.1014, 0.7302], ["O", "4a", 0.1351, 0.3605, 0.2325], ["O", "4a", 0.167, 0.2279, 0.4781], ["O", "4a", 0.1733, 0.4802, 0.98], ["O", "4a", 0.3282, 0.0197, 0.5226], ["O", "4a", 0.3349, 0.2706, 0.0196], ["O", "4a", 0.3671, 0.1385, 0.2663], ["O", "4a", 0.386, 0.3992, 0.7733], ["O", "4a", 0.4998, 0.2871, 0.5055]]}}, "values": {"formation_energy_eV_per_atom": -2.416, "energy_above_hull_meV_per_atom": 0, "band_gap_eV": 1.63, "gap_is_direct": true, "least_direct_gap_eV": 1.63, "density_g_per_cm3": 4.74, "volume_Å3_per_atom": 13.01, "magnetic_order": "ferromagnetic", "kind_of_order_is_decided_in_this_method": false, "net_moment_μB_per_formula_unit": 1.0, "dimensions_of_bonding": 3, "is_polar": true, "nearest_neighbours_Å": {"V–O": 1.65, "As–O": 1.66, "Sr–O": 2.53}, "neighbours": {"Sr1": "11 O at 2.58 to 3.21 Å", "Sr2": "8 O at 2.53 to 2.79 Å [2 more O at 3.28 to 3.36 Å]", "V": "6 O (1 at 1.65 and 5 at 1.99 to 2.15 Å) [VO₆ octahedron, uneven bonds, angles 77 to 100°]", "As1 and As2": "4 O at 1.66 to 1.72 Å [AsO₄ tetrahedron, angles 102 to 113°]", "O1 and O8": "1 As at 1.68 Å and 3 Sr at 2.57 to 2.76 Å", "O2": "1 As at 1.72 Å, 1 V at 2.00 Å (As–O–V 126°) and 2 Sr at 2.54 and 2.84 Å", "O3 and O6": "1 As at 1.70 to 1.71 Å, 1 V at 2.01 to 2.02 Å (As–O–V 131 to 140°) and 1 Sr at 2.72 to 2.79 Å", "O4": "1 As at 1.66 Å and 3 Sr (1 at 2.61, 1 at 2.69 and 1 at 3.20 Å)", "O5": "1 As at 1.66 Å and 4 Sr (2 at 2.63 to 2.77 and 2 at 3.21 to 3.28 Å)", "O7": "1 As at 1.71 Å, 1 V at 1.99 Å (As–O–V 132°) and 2 Sr at 2.53 and 2.88 Å", "O9": "2 V at 1.65 and 2.15 Å (143° apart) and 1 Sr at 2.74 Å"}, "shortest_distances_of_other_pairs_Å": {"Sr–As": 3.29, "V–V": 3.6, "Sr–V": 3.63, "Sr–Sr": 3.74}, "lowest_mixture_of_other_formulas": [{"formula": "Sr(VO)2(AsO4)2", "space_group": "P2_12_12_1", "share_of_atoms": 0.536, "formation_energy_eV_per_atom": -2.221, "structure_is_from": "the Materials Project"}, {"formula": "Sr3(AsO4)2", "space_group": "R-3m", "share_of_atoms": 0.464, "formation_energy_eV_per_atom": -2.61, "structure_is_from": "the Materials Project"}], "energy_above_that_mixture_meV_per_atom": -15}, "notes_on_the_results": {"notes": ["Another state ties with parallel spins, which are shown by convention.", "Through its 11 O, Sr1 shares faces with 4 Sr, edges with 2 Sr, 2 V and 3 As, and corners with 4 As. Through its 8 O, Sr2 shares faces with 2 Sr, edges with 2 Sr, 2 V and 2 As, and corners with 4 As. Through its 6 O, V shares edges with 4 Sr, and corners with 2 V (V–O–V 143°) and 4 As. Through its 4 O, As1 shares edges with 3 Sr, and corners with 4 Sr and 2 V. Through its 4 O, As2 shares edges with 2 Sr, and corners with 4 Sr and 2 V.", "The magnetic order is undecided, since the lowest states are too close to rank with confidence.", "The gap depends on the order: in r²SCAN+U and on the same k-points, another state, with opposed spins and no net moment, has a gap that is 0.09 eV wider.", "Occupations of the d shells' natural orbitals, out of 1 for each spin, with U = 1 eV on V: V, majority 0.99, 0.36, 0.28, 0.25, 0.24 and minority 0.31, 0.24, 0.21, 0.19, 0.09.", "The electrons with a U may settle in several states, and this is the lowest that a search found in this cell.", "The band gap is direct, at Γ. Both edges of the gap belong to the majority spin."]}, "run_times": {"relaxation_and_ground_state": ["The learned potential PET-OMat, first guess at the structure, which DFT may not use (28 atoms): 13 s on 4 vCPUs (AMD EPYC).", "r²SCAN+U single point, 13 runs (spin-polarised): from 9 s (28 atoms, 20 k-points, light settings) to 99 s (56 atoms, 64 k-points) on 16 vCPUs (AMD EPYC), summing to 6.1 min.", "r²SCAN+U single point, 6 runs (28 atoms, light settings): from 15 s (20 k-points) to 32 s (20 k-points, spin-polarised) on 4 vCPUs (AMD EPYC), summing to 2.6 min.", "r²SCAN+U search for the lowest filling of the orbitals, 2 runs (28 atoms, 12 k-points, spin-polarised, light settings): 30 to 38 s each on 4 vCPUs (AMD EPYC).", "r²SCAN+U relaxation (28 atoms, 36 k-points, spin-polarised, 7 steps): 35 s on 16 vCPUs (AMD EPYC).", "r²SCAN+U single point with band energies, 2 runs (28 atoms, 128 k-points, spin-polarised): 42 s (bands at 14 k-points) and 77 s (bands at 81 k-points) on 16 vCPUs (AMD EPYC).", "Together these used 2.6 vCPU-hours."]}}